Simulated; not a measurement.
{"formula": "Y11In6Ge4", "space_group": "I4/mmm", "property": "electric field gradients and quadrupole couplings", "method": {"name": "r²SCAN", "program": "dft", "known_error": "In our tests on 74 crystals, 83 quadrupole couplings of various elements lay typically 10% from the measured ones, and within 25% four times in five, though small ones can be far off."}, "notes": ["The gradients are for atoms at rest. Vzz is the tensor's principal value of largest size. A coupling is the size of eQVzz/h, for the isotope's tabulated quadrupole moment Q (Stone, IAEA, INDC(NDS)-0833, 2021). A site's number counts its element's sites in the structure's order.", "Spin–orbit coupling is left out, which can move the gradients at and beside In. In our tests it moved some heavy elements' by next to nothing, and Bi's in Bi₂Se₃ by over half."], "caution": "Some of these results are doubtful; see the notes after them.", "values": {"sites": {"Y1": {"Vzz_1e21_V_per_m2": 2.5, "asymmetry": 0.0}, "Y2": {"Vzz_1e21_V_per_m2": -9.48, "asymmetry": 0.04}, "Y3": {"Vzz_1e21_V_per_m2": 1.92, "asymmetry": 0.98}, "Y4": {"Vzz_1e21_V_per_m2": 4.63, "asymmetry": 0.06}, "In1": {"Vzz_1e21_V_per_m2": 3.08, "asymmetry": 0.89, "Vzz_axis": "at right angles to c (towards a neighbouring Y)", "isotope": "115In", "quadrupole_coupling_size_MHz": 57.5, "highest_NQR_line_MHz": 8.94}, "In2": {"Vzz_1e21_V_per_m2": 17.0, "asymmetry": 0.29, "Vzz_axis": "towards a neighbouring In", "isotope": "115In", "quadrupole_coupling_size_MHz": 317, "highest_NQR_line_MHz": 52.5}, "Ge1": {"Vzz_1e21_V_per_m2": -1.33, "asymmetry": 0.0, "isotope": "73Ge", "quadrupole_coupling_size_MHz": 6.32, "highest_NQR_line_MHz": 1.05}, "Ge2": {"Vzz_1e21_V_per_m2": 5.05, "asymmetry": 0.0, "isotope": "73Ge", "quadrupole_coupling_size_MHz": 23.9, "highest_NQR_line_MHz": 3.99}, "Ge3": {"Vzz_1e21_V_per_m2": 3.43, "asymmetry": 0.37, "isotope": "73Ge", "quadrupole_coupling_size_MHz": 16.3, "highest_NQR_line_MHz": 2.68}}}, "structure": {"cell": {"a": 11.504, "c": 16.328}, "sites": [["Y", "4e", 0, 0, 0.3328], ["Y", "8h", 0.1689, 0.1689, 0], ["Y", "16n", 0, 0.2501, 0.1876], ["Y", "16n", 0, 0.3453, 0.3989], ["In", "8h", 0.3718, 0.3718, 0], ["In", "16m", 0.2063, 0.2063, 0.3294], ["Ge", "4d", 0, 0.5, 0.25], ["Ge", "4e", 0, 0, 0.1228], ["Ge", "8i", 0.3467, 0, 0]], "relaxed_in": "r²SCAN", "starting_structure": "a calculated one from the Materials Project"}, "ground_state": {"method": "r²SCAN", "program": "dft", "energy_above_hull_meV_per_atom": 0, "magnetic_order": "none"}, "notes_on_the_results": {"notes": ["By Löwdin's projections, In1's p orbital along the axis of Vzz holds 0.75 electrons, and the two across it 0.80 each on average; In2's p orbital along the axis of Vzz holds 0.66 electrons, and the two across it 0.96 each on average. These counts move charge from anions to cations, so they compare only between sites with like neighbours, and to about 0.03 electron. In our tests such counts followed large changes of a gradient, but not always those of about 10%.", "At Y1, Y2, Y3, Y4, Ge1, Ge2 and Ge3, a coarser mesh of k-points may change the gradient by up to a quarter, or by 0.04 × 10²¹ V/m² where it is small.", "Where the asymmetry is near 1, Vzz's sign and axis say little."]}, "run_times": {"this_property": ["r²SCAN single point with electric field gradients, 2 runs (42 atoms): 32 s (75 k-points) and 46 s (5×5×5 k-mesh) on 16 vCPUs (AMD EPYC).", "r²SCAN single point (42 atoms, 5×5×5 k-mesh): 69 s on 16 vCPUs (AMD EPYC).", "Together these used 39 vCPU-minutes."]}}